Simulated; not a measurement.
{"formula": "ZrNb3", "space_group": "Immm", "property": "electric field gradients and quadrupole couplings", "method": {"name": "r²SCAN", "program": "dft", "known_error": "In our tests on 74 crystals, 83 quadrupole couplings of various elements lay typically 10% from the measured ones, and within 25% four times in five, though small ones can be far off."}, "notes": ["The gradients are for atoms at rest. Vzz is the tensor's principal value of largest size. A coupling is the size of eQVzz/h, for the isotope's tabulated quadrupole moment Q (Stone, IAEA, INDC(NDS)-0833, 2021). A site's number counts its element's sites in the structure's order."], "caution": "Some of these results are doubtful; see the notes after them.", "values": {"sites": {"Zr": {"Vzz_1e21_V_per_m2": -2.08, "asymmetry": 0.64, "isotope": "91Zr", "quadrupole_coupling_size_MHz": 8.86, "highest_NQR_line_MHz": 2.49}, "Nb1": {"Vzz_1e21_V_per_m2": -1.36, "asymmetry": 0.59, "Vzz_axis": "along a", "isotope": "93Nb", "quadrupole_coupling_size_MHz": 10.5, "highest_NQR_line_MHz": 1.7}, "Nb2": {"Vzz_1e21_V_per_m2": 4.73, "asymmetry": 0.51, "Vzz_axis": "along c", "isotope": "93Nb", "quadrupole_coupling_size_MHz": 36.6, "highest_NQR_line_MHz": 5.97}}}, "structure": {"cell": {"a": 3.357, "b": 4.88, "c": 9.347}, "sites": [["Zr", "2a", 0, 0, 0], ["Nb", "2c", 0.5, 0.5, 0], ["Nb", "4j", 0.5, 0, 0.263]], "relaxed_in": "r²SCAN", "starting_structure": "a calculated one, made by putting other elements into a structure from the Materials Project or the Crystallography Open Database and relaxing it with the learned potential PET-OMat"}, "ground_state": {"method": "r²SCAN", "program": "dft", "energy_above_hull_meV_per_atom": 72, "magnetic_order": "none"}, "notes_on_the_results": {"notes": ["By Löwdin's projections, Nb1's d orbitals hold 4.46 electrons, and dxy + dx²−y² − (dxz + dyz)/2 − dz² is +0.02, with z along the axis of Vzz; Nb2's d orbitals hold 4.35 electrons, and dxy + dx²−y² − (dxz + dyz)/2 − dz² is −0.05, with z along the axis of Vzz. These counts move charge from anions to cations, so they compare only between sites with like neighbours, and to about 0.03 electron. A positive imbalance makes Vzz more positive, but uneven p orbitals, which aren't counted, often outweigh it.", "At Zr, a coarser mesh of k-points may change the gradient by up to a quarter, or by 0.04 × 10²¹ V/m² where it is small."]}, "run_times": {"this_property": ["r²SCAN single point with electric field gradients, 2 runs (4 atoms): 9 s (5,184 k-points) and 21 s (12,960 k-points) on 16 vCPUs (AMD EPYC).", "r²SCAN single point (4 atoms, 2,880 k-points): 22 s on 4 vCPUs (AMD EPYC).", "Together these used 9.5 vCPU-minutes."]}}